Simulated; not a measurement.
{"formula": "SrIBr", "space_group": "C2/m", "property": "relaxed structure and formation energy", "method": {"name": "r²SCAN+rVV10", "program": "our DFT code", "known_error": "On layered crystals in our tests, it missed measured formation enthalpies by 0.08 eV per atom and volumes by 1.9% on average. Its competing phases and elements may have used any of our builds. Put on one zero, their energies agreed within 0.13 meV per atom in nine of ten, but about one magnetic run in fifty ended in another state."}, "notes": ["A learned potential took the relaxation's first steps, and DFT finished it. No distortion of lower symmetry was looked for, except any that an order of spins or orbitals brings, so the crystal may be unstable against one.", "The values with spin–orbit coupling rest on a further run, with no atom moved. All the others leave it out. In our tests on six compounds, our DFT code and VASP differed by 0.01 eV per atom on average in the coupling's effect on the formation energy.", "The hull is built from a list of measured and predicted phases of these elements, in the same method. Most of those were relaxed by a learned potential and then loosely by DFT, which in a few left the potential's cell as it was.", "The gap of a halide in r²SCAN+rVV10 is typically 25 to 35% too narrow, by our tests.", "With spin–orbit coupling a gap in r²SCAN+rVV10 is usually too narrow, so it needn't be nearer the real one than the gap without."], "values": {"formation_energy_eV_per_atom": -2.142, "energy_above_hull_meV_per_atom": 71, "cohesive_energy_eV_per_atom": 3.77, "band_gap_eV": 4.51, "gap_is_direct": false, "least_direct_gap_eV": 4.6, "density_g_per_cm3": 3.95, "volume_Å3_per_atom": 41.28, "magnetic_order": "none", "formation_energy_with_spin_orbit_eV_per_atom": -2.131, "band_gap_with_spin_orbit_eV": 4.3, "least_direct_gap_with_spin_orbit_eV": 4.4, "dimensions_of_bonding": 2, "is_polar": false, "nearest_neighbours_Å": {"Sr–Br": 3.05, "Sr–I": 3.28}, "neighbours": {"Sr": "3 Br at 3.05 Å and 3 I (1 at 3.28 and 2 at 3.29 Å) [SrBr₃I₃ octahedron, angles 84 to 100°]", "I": "3 Sr (1 at 3.28 and 2 at 3.29 Å)", "Br": "3 Sr at 3.05 Å"}, "lowest_mixture_of_other_formulas": [{"formula": "Sr4I3Br5", "space_group": "Pm", "share_of_atoms": 0.5, "formation_energy_eV_per_atom": -2.26, "structure_is_from": "our own calculations"}, {"formula": "Sr4I5Br3", "space_group": "Pm", "share_of_atoms": 0.5, "formation_energy_eV_per_atom": -2.136, "structure_is_from": "our own calculations"}], "energy_above_that_mixture_meV_per_atom": 56}, "measured": ["Measured on SrIBr (Pnma): optical gap 5.7 eV (78 K)."], "structure": {"cell": {"a": 15.877, "b": 4.663, "c": 8.015, "beta": 123.41}, "sites": [["Sr", "4i", 0.251, 0, 0.2439], ["I", "4i", 0.1108, 0, 0.4277], ["Br", "4i", 0.3642, 0, 0.0359]], "relaxed_in": "r²SCAN+rVV10", "before_relaxation": {"source": "a calculated one from the Alexandria database", "space_group": "C2/m", "cell": {"a": 16.827, "b": 4.725, "c": 8.178, "beta": 119.01}, "sites": [["Sr", "4i", 0.2495, 0, 0.2423], ["I", "4i", 0.1257, 0, 0.4574], ["Br", "4i", 0.3531, 0, 0.0175]]}}, "notes_on_the_results": {"notes": ["Through its 3 I and 3 Br, Sr shares edges with 6 Sr.", "The strongest bonds, judged by their lengths, form layers, and the shortest contact between those is I–Br at 4.13 Å.", "The formation energy is relative to fcc Sr (ferromagnetic in r²SCAN+rVV10, unlike the real metal; the moments lower that metal by about 8 meV per Sr atom), solid I₂ and solid Br₂.", "The crystal lies 71 meV per atom above another structure of this formula, one from our own calculations in space group Pnma. That structure has a formation energy of −2.214 eV per atom and 33.0 Å³ per atom, and is listed with 12 atoms in its primitive cell. On its own mesh of k-points, that structure's gap is 4.0 eV in r²SCAN+rVV10.", "No moments survive from a start with parallel spins.", "The band gap is indirect, from Γ to the zone-boundary point k = (1, 0, 0). The least direct gap lies at Γ. Here k is in the reciprocal axes of the conventional cell."]}, "run_times": {"relaxation_and_ground_state": ["The learned potential PET-MAD, first guess at the structure, which DFT may not use (6 atoms): 14 s on 4 vCPUs (AMD EPYC).", "Our DFT code, r²SCAN+rVV10 single point, 2 runs (6 atoms): 5 s (45 k-points, spin-polarised) and 8 s (24 k-points) on 4 vCPUs.", "Our DFT code, r²SCAN+rVV10 relaxation (6 atoms, 45 k-points, 8 steps): 24 s on 4 vCPUs (Intel Xeon).", "Our DFT code, r²SCAN+rVV10 relaxation (6 atoms, 200 k-points, 2 steps): 7 s on 16 vCPUs (Intel Xeon).", "Our DFT code, r²SCAN+rVV10 single point with band energies (6 atoms, 45 k-points, bands at 100 k-points): 14 s on 16 vCPUs (AMD EPYC).", "Our DFT code, r²SCAN+rVV10 single point with band energies (6 atoms, 45 k-points, bands at 45 k-points): 14 s on 4 vCPUs (Intel Xeon).", "Our DFT code, r²SCAN+rVV10+SOC single point with band energies, 2 runs (6 atoms, 24 k-points): 8 s (bands at 10 k-points) and 11 s (with a search for the band edges over many further k-points) on 16 vCPUs (Intel Xeon).", "Together these used 15 vCPU-minutes."]}}